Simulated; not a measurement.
{"formula": "Cs2RbAlSb2", "space_group": "Ibam", "property": "spin–orbit splittings at the band edges", "method": {"name": "r²SCAN with spin–orbit coupling", "program": "dft", "known_error": "In our tests on 11 semiconductors with no atom heavier than tellurium, r²SCAN's split-off energies were typically 5% under the measured ones (in Carrier and Wei, arXiv:cond-mat/0403409), while its gaps are usually too narrow, and its spin splittings have had only one test against measurement (Sakano et al., arXiv:1205.3005)."}, "notes": ["The bands, and so the gap, were made self-consistent with spin–orbit coupling, with no atom moved.", "The crystal has an inversion, which with time reversal keeps every level twofold, so no band's spins are split.", "Coordinates of k are in the reciprocal axes of the conventional cell.", "The remaining notes are on the crystal's structure and ground state.", "Without spin–orbit coupling, a narrow gap in r²SCAN+rVV10 of a compound of Sb, Te, Hg or Tl can be too wide as well as too narrow."], "values": {"r²SCAN_gap_without_the_coupling_eV": 1.14, "r²SCAN_gap_with_the_coupling_eV": 1.13, "valence_top_at": "near k = (0.01, 0.43, 0)", "conduction_bottom_at": "Γ", "valence_spin_splitting_meV": 0, "valence_spin_splitting_coefficient_α_eV_Å": 0, "conduction_spin_splitting_meV": 0, "conduction_spin_splitting_coefficient_α_eV_Å": 0}, "structure": {"cell": {"a": 8.423, "b": 16.304, "c": 7.32}, "sites": [["Cs", "8j", 0.2347, 0.3275, 0], ["Rb", "4a", 0, 0, 0.25], ["Al", "4b", 0.5, 0, 0.25], ["Sb", "8j", 0.1758, 0.5886, 0]], "relaxed_in": "r²SCAN+rVV10", "starting_structure": "a calculated one from the Open Quantum Materials Database"}, "ground_state": {"method": "r²SCAN+rVV10", "program": "dft", "energy_above_hull_meV_per_atom": 0, "magnetic_order": "none"}, "notes_on_the_results": {"notes": ["Without the coupling, neither edge is a threefold level that lies clear of the other bands, so no split-off energy is given."]}, "run_times": {"this_property": ["r²SCAN single point, 2 runs (12 atoms): 23 s (24 k-points) and 46 s (75 k-points) on 4 vCPUs (Intel Xeon).", "r²SCAN single point with band energies (12 atoms, 24 k-points, bands at 46 k-points): 9 s on 16 vCPUs (Intel Xeon).", "r²SCAN single point with band energies (12 atoms, 24 k-points, bands at 11 k-points): 21 s on 4 vCPUs (Intel Xeon).", "r²SCAN+SOC single point with band energies (12 atoms, 24 k-points, with a search for the band edges over many further k-points): 29 s on 16 vCPUs (Intel Xeon).", "Together these used 16 vCPU-minutes."]}}